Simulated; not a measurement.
{"material": "amorphous Ge₅₀Se₅₀", "family": "infrared chalcogenide glasses", "design": {"base": "Ge", "second": "Se", "second_percent": 50, "third": null, "third_percent": 0, "fourth": null, "fourth_percent": 0}, "nominal_atomic_percent": {"Ge": 50.0, "Se": 50.0}, "method": "One cell of this glass, which learned potentials quenched from the melt and DFT then relaxed. One cell's values scatter about the glass's. The melts were cooled under a load, which was chosen to bring six trial glasses near their measured densities. So fast a quench leaves more disorder than a real glass has, and the composition may really crystallise or unmix. VASP then calculated the cells in r²SCAN+rVV10 at one k-point, without spin. A cell counts as relaxed if no force is over 0.15 eV/Å. A learned potential proposes how the ions follow a strain or a field, and directions in which it slides are pinned. That can leave one cell's modulus a fifth too high. The moduli are Voigt's averages, an upper bound. Neighbours are counted within 0.4 Å of the sum of their covalent radii but not across four-membered rings, and their means are over the atoms. The mean bond length averages each kind of bond's median. The formation energy is from the elements' crystals and molecules, whose runs had their own cutoff and k-meshes, with no correction. The electrons' responses are plain r²SCAN's. The spectrum is of independent electrons on a finer mesh, with the empty bands raised by HSE06's shift. Tauc's line is fitted where α is 100,000 to 400,000 per cm. The index is at 1550 nm, from that spectrum alone. The index leaves out the defects' absorption, below the Tauc gap or under 0.25 eV in r²SCAN. A nearly gapless cell's index can be a fifth from the others'.", "check_against_measurements": {"summary": "Against measurements on chalcogenide films and glasses, this method's mean error, and its root-mean-square error in a change, were: density 3% low and 4% (32 cases, and 1 with no value); Young's modulus 14% low and 20% (32 cases); index 7% high and 11% (18 cases); dielectric constant κ 4% high and 24% (8 cases, and 2 with no value); Tauc gap 22% low and 29% (27 cases). Over amorphous materials of all sorts, they were 1% high and 2% for 50 bond lengths, and 1% high and 13% for 53 coordination numbers. Between like materials the Tauc gap did no better than predicting no change. There were too few cases to judge dielectric constant κ. No formation energy or thermal conductivity was compared.", "properties": {"density": {"bar": "met", "least_change_taken_as_resolved": "10%"}, "Young's modulus": {"bar": "missed, with an error in a change of 20%, against a bar of 13% and 44% for predicting no change", "least_change_taken_as_resolved": "22%"}, "refractive index": {"bar": "missed, with an error in a change of 11%, against a bar of 3.5% and 22% for predicting no change", "least_change_taken_as_resolved": "13%"}, "mean bond length": {"bar": "missed, with an error in a change of 2.7% among films, against a bar of 2% and 22% for predicting no change", "least_change_taken_as_resolved": "4%"}, "mean coordination number": {"bar": "missed, with an error in a change of 13% (15% among films), against a bar of 10% and 69% for predicting no change", "least_change_taken_as_resolved": "17%"}}, "failed": {"Tauc gap, between like materials": "an error in a change of 29%, against a bar of 9% and 24% for predicting no change"}}, "atoms_in_the_cell": {"Ge": 50, "Se": 50}, "density_g_per_cm3": 4.735, "youngs_modulus_gpa": 28.737, "mean_coordination": 3.08, "mean_bond_length_angstrom": 2.494, "formation_energy_ev_per_atom": -0.119, "static_dielectric_constant": 20.112, "refractive_index": 3.467, "tauc_gap_ev": 0.811, "bulk_modulus_gpa": 22.087, "shear_modulus_gpa": 11.198, "electronic_dielectric_constant": 10.739, "hse06_gap_between_levels_at_gamma_ev": 1.047, "failures": [], "structure_from_the_learned_potential": {"cubic_cell_side_angstrom": 13.81, "positions_angstrom": {"Ge": [[7.139, 7.591, 7.923], [4.423, 0.98, 0.726], [1.347, 11.3, 4.884], [3.977, 6.361, 10.981], [9.732, 8.074, 10.934], [4.029, 11.151, 1.908], [0.268, 5.824, 11.647], [11.958, 11.934, 3.996], [2.956, 12.175, 7.565], [0.644, 9.636, 2.179], [4.456, 3.411, 1.27], [11.226, 1.469, 5.074], [5.456, 2.479, 5.709], [9.097, 2.848, 7.898], [12.498, 0.117, 8.112], [13.096, 8.395, 13.372], [9.767, 12.301, 9.209], [3.652, 5.295, 7.015], [6.532, 4.985, 12.353], [13.047, 11.826, 11.517], [5.262, 11.743, 8.313], [1.216, 13.416, 8.877], [6.348, 10.201, 1.956], [11.724, 9.857, 5.675], [10.837, 4.963, 13.523], [6.193, 13.52, 3.598], [5.636, 12.786, 11.709], [11.172, 6.032, 6.946], [11.922, 8.61, 9.738], [11.942, 0.74, 1.158], [7.226, 8.973, 10.34], [2.517, 4.846, 0.523], [1.516, 4.791, 4.489], [3.84, 13.482, 2.792], [7.35, 10.992, 11.921], [10.398, 0.905, 11.354], [3.22, 12.402, 12.377], [11.527, 7.305, 3.15], [8.179, 0.077, 0.785], [5.105, 6.85, 1.193], [3.787, 8.45, 8.121], [4.23, 3.305, 3.7], [7.271, 3.95, 6.56], [7.052, 10.968, 6.667], [11.323, 3.914, 8.281], [8.886, 4.376, 11.486], [10.372, 3.725, 3.522], [13.14, 4.644, 0.906], [0.422, 3.131, 9.453], [8.971, 6.992, 6.239]], "Se": [[8.639, 10.155, 8.51], [4.754, 9.964, 9.904], [12.591, 2.854, 2.464], [6.275, 0.972, 12.907], [12.017, 5.366, 4.735], [6.638, 7.977, 2.702], [2.386, 0.564, 13.318], [6.498, 4.637, 1.008], [13.025, 13.459, 5.691], [0.185, 12.106, 2.615], [12.843, 0.306, 11.766], [1.125, 5.942, 2.24], [13.49, 8.65, 4.359], [1.572, 11.653, 10.696], [2.85, 13.162, 5.407], [1.977, 9.993, 7.371], [1.416, 5.259, 9.504], [6.228, 0.259, 5.937], [10.708, 7.468, 13.126], [3.742, 2.836, 7.262], [7.357, 1.562, 2.598], [12.126, 11.062, 9.326], [12.264, 10.722, 13.398], [9.765, 8.579, 4.568], [13.224, 2.622, 7.286], [3.027, 10.411, 13.664], [6.026, 5.368, 8.07], [12.705, 7.751, 7.601], [12.064, 3.519, 10.565], [2.894, 9.688, 3.452], [5.847, 13.706, 9.556], [4.055, 5.582, 4.451], [8.001, 10.198, 0.223], [9.65, 5.375, 1.796], [5.678, 8.848, 6.359], [8.038, 2.538, 10.024], [0.884, 3.397, 13.302], [2.089, 1.566, 9.953], [9.899, 1.755, 13.725], [4.543, 4.018, 11.519], [9.304, 6.005, 9.697], [7.542, 11.525, 3.547], [5.941, 7.347, 12.53], [2.002, 2.519, 3.663], [0.161, 8.409, 10.965], [8.054, 5.314, 4.786], [9.431, 12.203, 11.659], [2.356, 6.787, 12.87], [9.55, 0.802, 6.791], [10.467, 13.73, 3.159]]}}, "structure_relaxed_by_dft": {"cubic_cell_side_angstrom": 13.853, "positions_angstrom": {"Ge": [[7.224, 7.702, 7.863], [4.424, 0.986, 0.77], [1.293, 11.185, 4.904], [3.958, 6.297, 11.028], [9.815, 8.144, 10.944], [4.043, 11.218, 1.973], [0.301, 5.808, 11.719], [12.103, 12.023, 4.073], [3.003, 12.179, 7.6], [0.706, 9.679, 2.024], [4.395, 3.409, 1.326], [11.237, 1.512, 5.103], [5.41, 2.501, 5.759], [9.105, 2.876, 7.918], [12.578, 0.154, 8.112], [13.084, 8.317, 13.345], [9.945, 12.301, 9.237], [3.688, 5.352, 7.105], [6.523, 4.951, 12.443], [13.131, 11.848, 11.57], [5.318, 11.86, 8.378], [1.269, 13.482, 8.892], [6.346, 10.26, 2.012], [11.912, 9.795, 5.588], [10.762, 4.803, 13.465], [6.16, 13.58, 3.687], [5.564, 12.854, 11.771], [11.234, 6.076, 6.837], [12.052, 8.528, 9.668], [11.908, 0.7, 1.144], [7.281, 9.033, 10.325], [2.449, 4.822, 0.597], [1.569, 5.038, 4.597], [3.809, 13.555, 2.847], [7.312, 11.067, 11.919], [10.342, 0.875, 11.404], [3.182, 12.475, 12.496], [11.558, 7.182, 3.0], [8.159, 0.0, 0.905], [5.103, 6.898, 1.164], [3.913, 8.508, 8.077], [4.198, 3.366, 3.771], [7.269, 3.969, 6.568], [7.143, 11.147, 6.739], [11.318, 3.993, 8.223], [8.848, 4.44, 11.511], [10.343, 3.637, 3.451], [13.051, 4.762, 0.929], [0.411, 3.155, 9.518], [9.027, 7.044, 6.146]], "Se": [[8.743, 10.196, 8.518], [4.827, 9.991, 9.911], [12.565, 2.829, 2.391], [6.33, 0.943, 13.019], [12.064, 5.284, 4.673], [6.693, 8.009, 2.662], [2.334, 0.584, 13.456], [6.455, 4.627, 1.052], [13.135, 13.671, 5.661], [0.235, 12.128, 2.611], [12.846, 0.279, 11.779], [1.248, 6.063, 2.296], [13.53, 8.577, 4.142], [1.613, 11.682, 10.753], [2.849, 13.037, 5.376], [2.008, 9.976, 7.504], [1.517, 5.243, 9.58], [6.189, 0.286, 6.034], [10.684, 7.334, 13.084], [3.752, 2.882, 7.362], [7.38, 1.559, 2.701], [12.266, 11.044, 9.378], [12.32, 10.691, 13.416], [9.88, 8.578, 4.434], [13.276, 2.68, 7.328], [3.118, 10.439, 13.742], [6.083, 5.474, 8.062], [12.905, 7.649, 7.519], [12.049, 3.692, 10.493], [2.87, 9.693, 3.455], [5.637, 0.027, 9.653], [4.157, 5.654, 4.56], [7.907, 10.241, 0.205], [9.631, 5.324, 1.728], [5.749, 9.056, 6.307], [8.076, 2.561, 10.089], [0.778, 3.436, 13.378], [2.092, 1.58, 10.009], [9.842, 1.688, 13.797], [4.539, 3.953, 11.615], [9.265, 6.049, 9.734], [7.523, 11.577, 3.635], [6.026, 7.316, 12.546], [1.929, 2.696, 3.813], [0.204, 8.398, 11.0], [8.084, 5.288, 4.769], [9.452, 12.259, 11.695], [2.384, 6.761, 12.965], [9.64, 0.781, 6.916], [10.498, 13.753, 3.224]]}}, "run_times": ["melt and quench on a learned NEP in LAMMPS, and an anneal on PET-MAD-S 1.6, 6 runs (100 atoms): 1,397 to 1,467 s each on 4 vCPUs (AMD EPYC).", "r²SCAN+rVV10 relaxation in VASP, 6 runs (100 atoms): 383 to 1,181 s each on 16 vCPUs (AMD EPYC, Intel Xeon).", "r²SCAN response to a field in VASP, 4 runs (100 atoms): 1,326 to 2,323 s each on 16 vCPUs (AMD EPYC, Intel Xeon).", "r²SCAN+rVV10 force constants in VASP, 4 runs (100 atoms): 348 to 622 s each on 16 vCPUs (AMD EPYC, Intel Xeon).", "r²SCAN+rVV10 elastic constants in VASP, 6 runs (100 atoms): 581 to 1,309 s each on 16 vCPUs (Intel Xeon).", "HSE06 levels in VASP, 4 runs (100 atoms): 147 to 205 s each on 16 vCPUs (AMD EPYC, Intel Xeon).", "r²SCAN optical spectrum in VASP, 4 runs (100 atoms): 354 to 462 s each on 16 vCPUs (AMD EPYC, Intel Xeon)."]}